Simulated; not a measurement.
{"title": "Co-reactant's ligand exchange, on α-cristobalite SiO₂(101) with 4.9 single silanols per nm²: first FeCp₂ binds at O–H and loses Cp as CpH; and in this step NH₃ replaces the grafted group's Cp with NH₂, releasing CpH", "sort": "co-reactant's ligand exchange", "process": "Steps of this sort occur in a co-reactant's half-cycle of atomic layer deposition. These molecules and this surface are one of many combinations that were calculated for comparison, and need not be a working process.", "equation": "O–Fe(C₅H₅)* + NH₃ → O–Fe(NH₂)* + CpH", "notation": "A star marks what is bound to the surface. The atoms before a grafted atom count the surface's hydrogens that its ligands have taken, and it may be bonded to more. Cp is cyclopentadienyl.", "surface": "α-cristobalite SiO₂(101) with 4.9 single silanols per nm², carrying the product of O–H* + FeCp₂ → O–Fe(C₅H₅)* + CpH. Its Fe atom is bonded to one O and one OH of the face's own", "molecules": ["FeCp₂, bis(cyclopentadienyl)iron", "NH₃, ammonia", "CpH, cyclopentadiene"], "series": [{"series": "on α-cristobalite SiO₂(101) with 4.9 single silanols per nm²: first M(C₅H₅)₂ binds at O–H and loses Cp as CpH; and in this step NH₃ replaces the grafted group's Cp with NH₂, releasing CpH", "what_changes": "the central atom M", "here": "Fe"}, {"series": "on α-cristobalite SiO₂(101) with 4.9 single silanols per nm²: first FeL₂ binds at O–H and loses L as HL; and in this step NH₃ replaces the grafted group's L with NH₂, releasing HL", "what_changes": "the ligand L", "here": "Cp"}, {"series": "on α-cristobalite SiO₂(101) with 4.9 single silanols per nm²: first FeCp₂ binds at O–H and loses Cp as CpH; and in this step HY replaces the grafted group's Cp with Y, releasing CpH", "what_changes": "the molecule HY", "here": "NH₃"}], "method": {"slab": "The slab was cut from the bulk crystal, with two sheets of tetrahedra. Its lowest layers are held at the bulk's places, and their cut bonds are capped with H. Its top was annealed with the learned potential PET-MAD-S 1.6, and r²SCAN+rVV10 then chose among several forms. The cell has r²SCAN+rVV10's own lattice constants. For this record DFT relaxed all but the 40 held atoms of the slab's 122 (FeSi₃₂C₅H₂₀O₆₄), in a periodic cell of 12.86 by 12.86 Å at 99° (1.63 nm²) that is 25 Å high.", "dft": "Plane-wave PAW DFT in our DFT code, with a cutoff of 540 eV (around which the plane waves fade out), the Γ point alone, Gaussian smearing of 0.01 eV and a dipole correction. Each gas is one molecule in a box, at the same cutoff. Structures were converged on r²SCAN+rVV10's own forces, to 0.03 eV/Å unless a doubt says otherwise, by our optimiser, in which a learned potential only chooses the next point. Each energy is then a single point with a search for lower electronic states, magnetic ones included. The values in HSE06-D3(BJ), rev-vdW-DF2, RPBE and ωB97M-V are such single points on r²SCAN+rVV10's structures, and not those methods' own minima or saddles. RPBE has no dispersion term, so can put a state that dispersion binds, as it does a large adsorbed molecule, far too high.", "search": "Paths were searched with the potential PET-MAD (PET-MAD-S 1.6, learned from r²SCAN without spin), with D3(BJ) added. From 5 choices of reacting atoms it relaxed 253 poses with the bonds half made, tried to climb from 18 of them to saddles, and drove the bonds from 20 other starts, and found 23 paths, repeats included. The choices were of these sorts: at the grafted Fe, with the molecule's hydrogen going straight to the C₅H₅; at the grafted Fe, with the molecule's proton passed on by an OH bonded to one Si; at the grafted Fe, with the molecule's proton passed on by an OH bonded to one Fe and one Si. A second learned potential made 131 further searches for saddles and relaxed 200 poses of the adsorbed gas. The path that is given began as the second potential's proposal. 9 of the lowest paths were then tried in DFT. The record gives one that runs downhill from the gas if there is one, and otherwise the lowest, preferring those without side reactions. Each saddle has a negative curvature in DFT, and was followed down on both sides. A lower path, or another reaction altogether, may exist. Any barrier between the gas and the path's start wasn't searched for in DFT.", "zero_point_terms": "They are harmonic, from the vibrations of 15 atoms at and around the reacting bonds, with all the others held. Each is for r²SCAN+rVV10's own states, and needn't suit a method whose value is between others.", "warnings": "The optimiser's points go through the program's interface for dynamics, which can warn of a trajectory's energy whenever the search jumps to an unrelated structure. A real change of electronic state at a given structure shows against its single point, and is then listed as a doubt."}, "known_errors": ["This sort of step missed our check against measurements. Against 4 measured apparent activation energies, of silanes with silica's OH and of water with Al–CH₃, with zero-point terms added, r²SCAN+rVV10 was off by 0.27 eV on average (31% of their mean size), and too low in 2. On the same structures the error was 0.26 eV (30%) in HSE06-D3(BJ), 0.28 eV (33%) in rev-vdW-DF2, 0.48 eV (56%) in RPBE. Of 5 differences over 0.3 eV between those cases, r²SCAN+rVV10 had the right sign in 3, and was off by 0.45 eV (55%) on average. One reference was measured in supercritical CO₂, and one is our slope through two measured rates. No barrier of a metal precursor, or on a nitride, was checked. As a rough test of energies, one molecule's ligand exchanges in r²SCAN+rVV10 released this share of a whole cycle's measured heat, which includes the film's condensation: 72% for Al₂O₃.", "In 97 random steps of this kind, searched with one potential, a second search with twice the tries found a path more than 0.1 eV lower, or one with no barrier, in 16, where barriers averaged 0.9 eV. Three slower ones hadn't ended, and neither search can find a mechanism that wasn't among its routes.", "On our structures, mostly of non-metals, VASP's single points repeated 133 of r²SCAN+rVV10's barriers to 0.008 eV on average (1% of their mean size), and 159 reaction energies to 0.012 eV (1%). A finer k-mesh moved such values by under 0.01 eV on average (under 1%), and by 0.17 eV at most.", "Energies are electronic ones, extrapolated to no smearing, with no zero-point, thermal or entropy terms and no spin–orbit coupling. They hold for this slab and coverage, and the slab's size wasn't varied for this case."], "doubts": ["Some of these results are doubtful; see the notes after them."], "reacting_bonds": {"site_and_mechanism": "at the grafted Fe, with the molecule's hydrogen going straight to the C₅H₅", "bonds_to_form": ["H124–C113", "Fe112–N123"], "bonds_to_break": ["N123–H124"], "bonds_free_to_break_or_stay": ["Fe112–C113", "Fe112–C114", "Fe112–C115", "Fe112–C116", "Fe112–C117"]}, "outcome": "One saddle was found on the path. The path's largest rise is from the path's start to the products apart.", "values": [{"quantity": "barrier", "definition": "The energy of the saddle less that of the path's start.", "eV": {"r²SCAN+rVV10": 1.52, "HSE06-D3(BJ)": 1.56, "rev-vdW-DF2": 1.45, "RPBE": 1.36, "ωB97M-V": 1.76}, "agreement": "The slab's 4 methods with dispersion span 0.31 eV, or 20% of r²SCAN+rVV10's value.", "zero_point_term_to_add_eV": {"r²SCAN+rVV10": -0.16}}, {"quantity": "saddle's energy from the gas", "definition": "The energy of the saddle less that of the reactants apart. It's negative where the saddle lies below the gas's level.", "eV": {"r²SCAN+rVV10": 0.56, "HSE06-D3(BJ)": 0.6, "rev-vdW-DF2": 0.58, "RPBE": 0.91, "ωB97M-V": 0.78}, "agreement": "The slab's 4 methods with dispersion agree on the sign, and span 0.22 eV, or 39% of r²SCAN+rVV10's value. RPBE, without dispersion, has the same sign as r²SCAN+rVV10.", "zero_point_term_to_add_eV": {"r²SCAN+rVV10": -0.05}}, {"quantity": "reverse barrier", "definition": "The energy of the saddle less that of the path's end.", "eV": {"r²SCAN+rVV10": 0.99, "HSE06-D3(BJ)": 0.78, "rev-vdW-DF2": 0.97, "RPBE": 0.92, "ωB97M-V": 0.81}, "agreement": "The slab's 4 methods with dispersion span 0.21 eV, or 21% of r²SCAN+rVV10's value.", "zero_point_term_to_add_eV": {"r²SCAN+rVV10": -0.12}}, {"quantity": "largest rise", "definition": "Each method's own largest rise from one state to a later one, between the reactants and the products, among the states that it calculated. In r²SCAN+rVV10 it's from the path's start to the products apart.", "eV": {"r²SCAN+rVV10": 1.69, "HSE06-D3(BJ)": 1.6, "rev-vdW-DF2": 1.5, "RPBE": 1.36, "ωB97M-V": 1.76}, "agreement": "The slab's 4 methods with dispersion span 0.26 eV, or 15% of r²SCAN+rVV10's value.", "zero_point_term_to_add_eV": {"r²SCAN+rVV10": -0.1}}, {"quantity": "adsorption energy", "definition": "The energy of the path's start less that of the reactants apart. It's negative where the gas binds, before it reacts. Only places near the reacting sites were searched.", "eV": {"r²SCAN+rVV10": -0.95, "HSE06-D3(BJ)": -0.97, "rev-vdW-DF2": -0.87, "RPBE": -0.45, "ωB97M-V": -0.98}, "agreement": "The slab's 4 methods with dispersion agree on the sign, and span 0.11 eV, or 12% of r²SCAN+rVV10's value. RPBE, without dispersion, has the same sign as r²SCAN+rVV10.", "zero_point_term_to_add_eV": {"r²SCAN+rVV10": 0.11}}, {"quantity": "reaction energy", "definition": "The energy of the products apart less that of the reactants apart. It's negative where the step releases energy. The surface after was relaxed from this path's end, and may not be in its lowest form.", "eV": {"r²SCAN+rVV10": 0.74, "HSE06-D3(BJ)": 0.64, "rev-vdW-DF2": 0.63, "RPBE": 0.42, "ωB97M-V": 0.68}, "agreement": "The slab's 4 methods with dispersion agree on the sign, and span 0.11 eV, or 15% of r²SCAN+rVV10's value. RPBE, without dispersion, has the same sign as r²SCAN+rVV10.", "zero_point_term_to_add_eV": {"r²SCAN+rVV10": 0.01}}, {"quantity": "reaction energy to the lowest product found", "definition": "The same equation's energy, to the lowest product of a separate search over sites and conformers, which a learned potential proposed and DFT relaxed. No path to that product was calculated. This case's series take this value. Its route or site, before it relaxed: at the grafted Fe, with the molecule's proton passed on by an OH bonded to one Si. In it O105 is bonded to H124, Si82 and Fe112; Fe112 is bonded to O98, N123 and O105; N123 is bonded to H126, H125 and Fe112; H124 is bonded to O105.", "eV": {"r²SCAN+rVV10": 0.68, "HSE06-D3(BJ)": 0.55, "rev-vdW-DF2": 0.6, "RPBE": 0.41, "ωB97M-V": 0.6}, "agreement": "The slab's 4 methods with dispersion agree on the sign, and span 0.13 eV, or 19% of r²SCAN+rVV10's value. RPBE, without dispersion, has the same sign as r²SCAN+rVV10."}, {"quantity": "reaction energy before anything leaves", "definition": "The energy of the path's end less that of the reactants apart.", "eV": {"r²SCAN+rVV10": -0.42, "HSE06-D3(BJ)": -0.19, "rev-vdW-DF2": -0.39, "RPBE": -0.01, "ωB97M-V": -0.03}, "agreement": "The slab's 4 methods with dispersion agree on the sign, and span 0.39 eV, or 93% of r²SCAN+rVV10's value.", "zero_point_term_to_add_eV": {"r²SCAN+rVV10": 0.07}}, {"quantity": "desorption energy of what leaves", "definition": "The energy of the products apart less that of the path's end. It includes the surface's relaxation afterwards, and no barrier to it was searched for.", "eV": {"r²SCAN+rVV10": 1.16, "HSE06-D3(BJ)": 0.82, "rev-vdW-DF2": 1.02, "RPBE": 0.43, "ωB97M-V": 0.71}, "agreement": "The slab's 4 methods with dispersion agree on the sign, and span 0.45 eV, or 39% of r²SCAN+rVV10's value. RPBE, without dispersion, has the same sign as r²SCAN+rVV10.", "zero_point_term_to_add_eV": {"r²SCAN+rVV10": -0.06}}], "rate_constants": {"about": "log₁₀ of rates in s⁻¹ over one saddle at one site, by harmonic transition-state theory. Each takes its method's energies, and r²SCAN+rVV10's quantum vibrations of the atoms that the zero-point terms cover, with those under 50 cm⁻¹ raised to that. The spread is that of the methods with dispersion. It isn't the whole error, since tunnelling, other paths, anharmonic motion and the other atoms' entropy are left out. None is given where a barrier is too low for the theory, or from a molecule that the method binds by under 3kT. They haven't been checked against measurements, and aren't rates of growth or etching.", "tables": [{"of": "From the gas over the saddle. It's for a free site and an ideal gas at 1 Torr, and holds while adsorbed molecules mostly desorb again. None is given where they would mostly fill the site. The products lie above this saddle, so the whole step can be far slower.", "rates": [{"celsius": 200, "log10_per_second": {"r²SCAN+rVV10": -3.3, "HSE06-D3(BJ)": -3.6, "rev-vdW-DF2": -3.5, "RPBE": -6.9, "ωB97M-V": -5.6}, "spread_in_decades": 2.3}, {"celsius": 300, "log10_per_second": {"r²SCAN+rVV10": -2.3, "HSE06-D3(BJ)": -2.6, "rev-vdW-DF2": -2.5, "RPBE": -5.4, "ωB97M-V": -4.2}, "spread_in_decades": 1.9}, {"celsius": 400, "log10_per_second": {"r²SCAN+rVV10": -1.7, "HSE06-D3(BJ)": -1.9, "rev-vdW-DF2": -1.8, "RPBE": -4.2, "ωB97M-V": -3.3}, "spread_in_decades": 1.6}]}, {"of": "From the path's start over the saddle. The molecule can desorb instead, so this doesn't rank gases by how readily they react. The products lie above this saddle, so the whole step can be far slower.", "rates": [{"celsius": 100, "log10_per_second": {"r²SCAN+rVV10": -6.0, "HSE06-D3(BJ)": -6.7, "rev-vdW-DF2": -5.1, "RPBE": -3.9, "ωB97M-V": -9.3}, "spread_in_decades": 4.2}, {"celsius": 200, "log10_per_second": {"r²SCAN+rVV10": -2.2, "HSE06-D3(BJ)": -2.7, "rev-vdW-DF2": -1.4, "RPBE": -0.5, "ωB97M-V": -4.7}, "spread_in_decades": 3.3}, {"celsius": 300, "log10_per_second": {"r²SCAN+rVV10": 0.4, "HSE06-D3(BJ)": -0.1, "rev-vdW-DF2": 1.0, "RPBE": 1.8, "ωB97M-V": -1.7}, "spread_in_decades": 2.7}, {"celsius": 400, "log10_per_second": {"r²SCAN+rVV10": 2.1, "HSE06-D3(BJ)": 1.8, "rev-vdW-DF2": 2.7, "RPBE": 3.3, "ωB97M-V": 0.4}, "spread_in_decades": 2.3}]}, {"of": "Backwards from the path's end over the saddle. The molecule can desorb instead, so this doesn't rank gases by how readily they react.", "rates": [{"celsius": 100, "log10_per_second": {"r²SCAN+rVV10": 1.5, "HSE06-D3(BJ)": 4.2, "rev-vdW-DF2": 1.7, "RPBE": 2.4, "ωB97M-V": 3.9}, "spread_in_decades": 2.7}, {"celsius": 200, "log10_per_second": {"r²SCAN+rVV10": 4.0, "HSE06-D3(BJ)": 6.2, "rev-vdW-DF2": 4.1, "RPBE": 4.7, "ωB97M-V": 5.9}, "spread_in_decades": 2.2}, {"celsius": 300, "log10_per_second": {"r²SCAN+rVV10": 5.6, "HSE06-D3(BJ)": 7.4, "rev-vdW-DF2": 5.8, "RPBE": 6.3, "ωB97M-V": 7.2}, "spread_in_decades": 1.8}, {"celsius": 400, "log10_per_second": {"r²SCAN+rVV10": 6.8, "HSE06-D3(BJ)": 8.3, "rev-vdW-DF2": 6.9, "RPBE": 7.3, "ωB97M-V": 8.2}, "spread_in_decades": 1.5}]}]}, "notes": ["HSE06-D3(BJ)'s values are less sure, since the program warned of the surface before the step and the path's start (dispersion reference change)."], "states": {"about": "All of these are r²SCAN+rVV10's, unless a key names another method. An atom's number is its place in the cell, and a bonded neighbour is any atom within about 1.3 times the sum of the covalent radii, which at a saddle can be a mere contact. Energies count from the surface before the step, with any arriving gas far away. An imaginary wavenumber is from DFT's curvature along a direction that the optimiser's model gave, so its size is a lower limit. Stiff vibrations are the harmonic ones above 1300 cm⁻¹, of the atoms around the reacting bonds alone. Atoms' moments are Hirshfeld's. A slab's gap and edges are those of the whole thin slab at its k-points, surface states and underside included, so they aren't the material's own. Where a molecule has no bound empty level, its LUMO is a state of its box. The dipole is the whole cell's, and is positive where its positive end is on top.", "in_order": [{"state": "the surface before the step", "is": "a minimum", "lengths_Å": {"Fe112–C113": 2.2, "Fe112–C114": 2.25, "Fe112–C115": 2.34, "Fe112–C116": 2.35, "Fe112–C117": 2.25}, "bonded_neighbours_Å": {"Fe112": "O98 1.84, O104 2.25, C113 2.20, C114 2.25, C117 2.25, C115 2.34, C116 2.35", "C113": "H118 1.08, C114 1.42, C117 1.43, Fe112 2.20", "C114": "H119 1.08, C115 1.42, C113 1.42, Fe112 2.25", "C115": "H120 1.08, C116 1.41, C114 1.42, Fe112 2.34", "C116": "H121 1.08, C115 1.41, C117 1.42, Fe112 2.35", "C117": "H122 1.08, C116 1.42, C113 1.43, Fe112 2.25"}, "bader_charges_e": {"Fe112": 1.25, "C113": -0.16, "C114": -0.15, "C115": -0.12, "C116": -0.12, "C117": -0.18}, "moments_muB": {"cell": 4.0, "Fe112": 3.48, "O98": 0.13}, "gap_eV": {"r²SCAN+rVV10": 1.81, "HSE06-D3(BJ)": 3.98}, "band_edges_from_the_vacuum_eV": {"r²SCAN+rVV10": {"highest_filled": -4.85, "lowest_empty": -3.04}, "HSE06-D3(BJ)": {"highest_filled": -5.85, "lowest_empty": -1.86}}, "dipole_e_Å": 0.03}, {"state": "the arriving gas", "is": "a molecule of NH₃", "lengths_Å": {"N123–H124": 1.01}, "stiff_vibrations_per_cm": [1670, 1671, 3475, 3592, 3594], "bonded_neighbours_Å": {"N123": "H126 1.01, H124 1.01, H125 1.01", "H124": "N123 1.01"}, "bader_charges_e": {"N123": -1.05, "H124": 0.35}, "homo_lumo_gap_eV": {"r²SCAN+rVV10": 6.23, "HSE06-D3(BJ)": 6.76}}, {"state": "the path's start", "is": "a minimum", "energy_eV": -0.95, "lengths_Å": {"H124–C113": 2.89, "Fe112–N123": 2.14, "N123–H124": 1.01, "Fe112–C113": 2.49, "Fe112–C114": 2.41, "Fe112–C115": 2.21, "Fe112–C116": 2.17, "Fe112–C117": 2.33}, "bonded_neighbours_Å": {"Fe112": "O98 1.93, N123 2.14, C116 2.17, C115 2.21, C117 2.33, C114 2.41", "C113": "H118 1.08, C114 1.41, C117 1.42", "C114": "H119 1.08, C113 1.41, C115 1.42, Fe112 2.41", "C115": "H120 1.08, C114 1.42, C116 1.43, Fe112 2.21", "C116": "H121 1.08, C117 1.42, C115 1.43, Fe112 2.17", "C117": "H122 1.08, C113 1.42, C116 1.42, Fe112 2.33", "N123": "H124 1.01, H125 1.01, H126 1.02, Fe112 2.14", "H124": "N123 1.01"}, "bader_charges_e": {"Fe112": 1.28, "C113": -0.11, "C114": -0.14, "C115": -0.17, "C116": -0.17, "C117": -0.15, "N123": -1.13, "H124": 0.39, "sum over the atoms from the gas": 0.09}, "moments_muB": {"cell": 4.0, "Fe112": 3.49, "O98": 0.11}, "gap_eV": {"r²SCAN+rVV10": 1.76, "HSE06-D3(BJ)": 3.9}, "dipole_e_Å": 0.2}, {"state": "the saddle", "is": "a saddle", "energy_eV": 0.56, "lengths_Å": {"H124–C113": 1.27, "Fe112–N123": 1.99, "N123–H124": 1.57, "Fe112–C113": 2.92, "Fe112–C114": 2.86, "Fe112–C115": 2.4, "Fe112–C116": 2.22, "Fe112–C117": 2.61}, "angles_deg": {"N123–H124–C113": 158, "Fe112–C113–H124": 52, "H124–N123–Fe112": 82, "C113–Fe112–N123": 66, "C114–Fe112–N123": 84, "C115–Fe112–N123": 112, "C116–Fe112–N123": 114, "C117–Fe112–N123": 83}, "imaginary_wavenumber_per_cm": 863, "bonded_neighbours_Å": {"Fe112": "O98 1.84, N123 1.99, C116 2.22, C115 2.40", "C113": "H118 1.09, H124 1.27, C114 1.45, C117 1.46", "C114": "H119 1.08, C115 1.38, C113 1.45", "C115": "H120 1.08, C114 1.38, C116 1.45, Fe112 2.40", "C116": "H121 1.08, C117 1.39, C115 1.45, Fe112 2.22", "C117": "H122 1.08, C116 1.39, C113 1.46", "N123": "H126 1.01, H125 1.01, Fe112 1.99", "H124": "C113 1.27"}, "bader_charges_e": {"Fe112": 1.37, "C113": -0.15, "C114": -0.05, "C115": -0.15, "C116": -0.16, "C117": -0.08, "N123": -1.24, "H124": 0.29}, "moments_muB": {"cell": 4.0, "Fe112": 3.53, "O98": 0.15}, "gap_eV": {"r²SCAN+rVV10": 1.65, "HSE06-D3(BJ)": 3.72}, "dipole_e_Å": 0.39}, {"state": "the path's end", "is": "a minimum", "energy_eV": -0.42, "lengths_Å": {"H124–C113": 1.09, "Fe112–N123": 1.95, "N123–H124": 2.99, "Fe112–C113": 3.04, "Fe112–C114": 3.35, "Fe112–C115": 2.95, "Fe112–C116": 2.16, "Fe112–C117": 2.13}, "bonded_neighbours_Å": {"Fe112": "O98 1.85, O104 2.19, N123 1.95, C117 2.13, C116 2.16", "C113": "H124 1.09, H118 1.10, C114 1.50, C117 1.51", "C114": "H119 1.08, C115 1.35, C113 1.50", "C115": "H120 1.08, C114 1.35, C116 1.46", "C116": "H121 1.08, C117 1.40, C115 1.46, Fe112 2.16", "C117": "H122 1.08, C116 1.40, C113 1.51, Fe112 2.13", "N123": "H126 1.01, H125 1.02, Fe112 1.95", "H124": "C113 1.09"}, "bader_charges_e": {"Fe112": 1.46, "C113": 0.03, "C114": -0.04, "C115": -0.04, "C116": -0.17, "C117": -0.16, "N123": -1.25, "H124": 0.02}, "moments_muB": {"cell": 4.0, "Fe112": 3.61, "O98": 0.17, "N123": 0.12}, "gap_eV": {"r²SCAN+rVV10": 2.14, "HSE06-D3(BJ)": 4.02}, "dipole_e_Å": 0.56}, {"state": "the surface after the step", "is": "a minimum", "lengths_Å": {"Fe112–N123": 1.9}, "stiff_vibrations_per_cm": [1549, 3487, 3570], "bonded_neighbours_Å": {"Fe112": "O98 1.82, O104 2.15, N123 1.90", "N123": "H125 1.01, H126 1.01, Fe112 1.90"}, "bader_charges_e": {"Fe112": 1.32, "N123": -1.28}, "moments_muB": {"cell": 4.0, "Fe112": 3.61, "O98": 0.14}, "gap_eV": {"r²SCAN+rVV10": 2.0, "HSE06-D3(BJ)": 4.39}, "band_edges_from_the_vacuum_eV": {"r²SCAN+rVV10": {"highest_filled": -4.8, "lowest_empty": -2.8}, "HSE06-D3(BJ)": {"highest_filled": -6.12, "lowest_empty": -1.73}}, "dipole_e_Å": 0.23}, {"state": "the leaving gas", "is": "a molecule of C₅H₆", "lengths_Å": {"H124–C113": 1.1}, "bonded_neighbours_Å": {"C113": "H118 1.10, H124 1.10, C117 1.50, C114 1.50", "C114": "H119 1.08, C115 1.35, C113 1.50", "C115": "H120 1.08, C114 1.35, C116 1.46", "C116": "H121 1.08, C117 1.35, C115 1.46", "C117": "H122 1.08, C116 1.35, C113 1.50", "H124": "C113 1.10"}, "bader_charges_e": {"C113": 0.02, "C114": -0.05, "C115": -0.04, "C116": -0.04, "C117": -0.05, "H124": 0.03}, "homo_lumo_gap_eV": {"r²SCAN+rVV10": 4.15, "HSE06-D3(BJ)": 5.0}}]}, "structures": {"about": "Positions in Å of the reacting groups and the atoms that hold them, with the vacuum along +z. The slab is periodic in its plane, so two bonded atoms may be printed a cell apart. The minima and saddles are r²SCAN+rVV10's.", "the path's start": "O98 1.32 11.61 13.73; O104 4.72 11.51 14.17; Fe112 2.35 11.21 15.31; C113 2.70 10.56 17.69; C114 3.58 9.84 16.86; C115 2.80 9.13 15.89; C116 1.43 9.44 16.15; C117 1.38 10.35 17.24; H118 3.00 11.21 18.50; H119 4.66 9.82 16.93; H120 3.18 8.44 15.16; H121 0.59 9.04 15.61; H122 0.48 10.76 17.68; N123 3.02 13.15 15.91; H124 2.79 13.34 16.88; H125 4.03 13.21 15.82; H126 2.61 13.90 15.35", "the saddle": "O98 1.37 11.28 13.85; O104 4.67 11.62 14.17; Fe112 2.57 11.64 15.20; C113 3.35 11.63 18.01; C114 4.23 10.70 17.33; C115 3.48 9.86 16.53; C116 2.08 10.15 16.76; C117 1.99 11.17 17.70; H118 3.60 12.08 18.96; H119 5.31 10.74 17.37; H120 3.86 9.08 15.88; H121 1.25 9.60 16.34; H122 1.08 11.61 18.08; N123 3.04 13.44 15.90; H124 3.40 12.59 17.17; H125 3.87 13.94 15.60; H126 2.47 14.09 16.44", "the path's end": "O98 1.44 11.26 13.86; O104 4.68 11.52 14.11; Fe112 2.73 11.79 15.07; C113 2.56 11.38 18.08; C114 4.04 11.13 18.09; C115 4.39 10.35 17.05; C116 3.20 10.04 16.24; C117 2.11 10.71 16.80; H118 2.08 10.88 18.93; H119 4.71 11.54 18.83; H120 5.38 10.00 16.82; H121 3.16 9.25 15.51; H122 1.07 10.48 16.59; N123 2.85 13.68 15.51; H124 2.29 12.43 18.17; H125 3.64 14.17 15.09; H126 2.86 13.95 16.49"}, "notes_on_the_results": {"doubts": ["Another proposed path, which might be lower, came to nothing in DFT. Its hardest step came after the ligand was freed."]}, "run_times": ["search for the lowest product with the learned potential PET-MAD and D3(BJ), 2 runs (126 to 133 atoms): 450 to 683 s each on 16 vCPUs (AMD EPYC, Intel Xeon).", "first guesses at the step's saddles with the learned potential PET-MAD and D3(BJ), 2 runs (126 to 133 atoms): 571 to 702 s each on 16 vCPUs (AMD EPYC).", "relaxations with a learned potential, and not DFT, 3 runs (115 to 126 atoms): 39 to 53 s each on one shared H100.", "checks of the proposed structures with the learned potential PET-MAD and D3(BJ), 3 runs (126 to 133 atoms): 78 to 456 s each on 8 vCPUs (AMD EPYC, Intel Xeon).", "r²SCAN+rVV10 relaxation in our DFT code, with the learned potential PET-MAD choosing the steps, 27 runs (112 to 126 atoms): 32 to 1,449 s each on 16 vCPUs (AMD EPYC, Intel Xeon).", "r²SCAN+rVV10 single point in our DFT code, with a search for lower electronic states, 30 runs (112 to 126 atoms): 43 to 1,296 s each on 16 vCPUs (AMD EPYC, AMD EPYC 9755, Intel Xeon, Intel Xeon 6975P-C, Intel Xeon Platinum 8488C).", "r²SCAN+rVV10 relaxation of a molecule in our DFT code, with the learned potential PET-MAD choosing the steps, 4 runs (4 to 21 atoms): 14 to 92 s each on 8 vCPUs (AMD EPYC, Intel Xeon).", "r²SCAN+rVV10 single point of a molecule in our DFT code, with a search for lower electronic states, 4 runs (4 to 21 atoms): 18 to 186 s each on 8 vCPUs (AMD EPYC, Intel Xeon).", "search for the step's paths with the learned potential PET-MAD and D3(BJ) (126 atoms): 5,656 s on 16 vCPUs (Intel Xeon).", "searches for saddles and their ends with a learned potential, and not DFT, 3 runs (126 atoms): 35 to 517 s each on one shared H100.", "turning groups about their bonds, with no energies: 2 s on 4 vCPUs (AMD EPYC).", "r²SCAN+rVV10 search for saddles and their ends in our DFT code, with the learned potential PET-MAD choosing the steps (126 atoms): 30,480 s on 16 vCPUs (Intel Xeon).", "rev-vdW-DF2 single point in our DFT code, with a search for lower electronic states, 2 runs (115 to 122 atoms): 117 to 133 s each on 16 vCPUs (AMD EPYC, Intel Xeon).", "RPBE single point in our DFT code, with a search for lower electronic states, 2 runs (115 to 122 atoms): 69 to 75 s each on 16 vCPUs (AMD EPYC, Intel Xeon 6975P-C).", "HSE06-D3(BJ) single point in our DFT code, with a search for lower electronic states, 2 runs (115 to 122 atoms): 24 to 29 s each on one H100.", "ωB97M-V single point in our DFT code, with a search for lower electronic states, 2 runs (115 to 122 atoms): 71 to 73 s each on one H100.", "rev-vdW-DF2 single point of a molecule in our DFT code, with a search for lower electronic states, 2 runs (4 to 11 atoms): 10 to 62 s each on 8 vCPUs (AMD EPYC, Intel Xeon).", "RPBE single point of a molecule in our DFT code, with a search for lower electronic states, 2 runs (4 to 11 atoms): 6 to 42 s each on 8 vCPUs (AMD EPYC, Intel Xeon).", "HSE06-D3(BJ) single point of a molecule in our DFT code, with a search for lower electronic states, 2 runs (4 to 11 atoms): 11 to 79 s each on 8 vCPUs (AMD EPYC, Intel Xeon).", "ωB97M-V single point of a molecule in our DFT code, with a search for lower electronic states, 2 runs (4 to 11 atoms): 31 to 187 s each on 8 vCPUs (AMD EPYC, Intel Xeon).", "rev-vdW-DF2 single points on 4 structures in our DFT code, with a search for lower electronic states (126 atoms): 836 s on 16 vCPUs (Intel Xeon).", "RPBE single points on 4 structures in our DFT code, with a search for lower electronic states (126 atoms): 375 s on 16 vCPUs (Intel Xeon).", "HSE06-D3(BJ) single points on 4 structures in our DFT code, with a search for lower electronic states (126 atoms): 94 s on one H100.", "ωB97M-V single points on 4 structures in our DFT code, with a search for lower electronic states (126 atoms): 244 s on one H100.", "r²SCAN+rVV10 force constants by finite differences in our DFT code, 5 runs (115 to 126 atoms): 1,548 to 3,815 s each on 16 vCPUs (AMD EPYC 9755, Intel Xeon).", "r²SCAN+rVV10 force constants by finite differences in our DFT code, 2 runs (4 to 11 atoms): 44 to 535 s each on 8 vCPUs (AMD EPYC, Intel Xeon)."]}